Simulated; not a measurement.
{"formula": "BaTi2O5", "space_group": "Pnma", "property": "point defect", "of": {"defect": "Nb on Ti's site", "site": ["Ti", "4c", 0.2662, 0.25, 0.8974]}, "method": {"name": "r²SCAN supercell at one k-point, searched from several starting structures in PBEsol, relaxed in VASP, given its energies by single points in our DFT code, corrected for its size, and set against HSE06's band edges", "program": "VASP 6.6.1 for the supercells' structures, with our DFT code for their energies, our DFT code for the band edges and the permittivity, and pydefect 0.10.1 for the correction", "known_error": "Twenty donors' levels were 0.15 eV from measured ones on average, but the seven deeper than 0.1 eV were 0.4 off and the worst 1.4; formation energies were 0.5 eV off for Schottky and Frenkel pairs, nearly all in halides, and a like calculation of neutral oxygen vacancies was 0.8 eV off. All those tests but the oxygen vacancies' had VASP's energies for the supercells, and not our DFT code's. The cells weren't relaxed again in our DFT code, which would usually change the energies only slightly. A capture's relaxation and emission peak are more sensitive to that."}, "notes": ["Where Nb has a partly filled d or f shell, its levels are less sure, since r²SCAN misplaces such a shell.", "The remaining notes are on the crystal's structure and ground state.", "In a wide-gap oxide of Ti, V, Nb, Ta, Mo or W, the gap in r²SCAN is typically 0 to 15% below the measured edge of absorption, by our tests."], "caution": "Some of these results are doubtful; see the notes after them.", "structure": {"cell": {"a": 10.304, "b": 3.919, "c": 10.913}, "sites": [["Ba", "4c", 0.05, 0.25, 0.177], ["Ti", "4c", 0.1468, 0.25, 0.5923], ["Ti", "4c", 0.2662, 0.25, 0.8974], ["O", "4c", 0.0996, 0.25, 0.9246], ["O", "4c", 0.1992, 0.25, 0.417], ["O", "4c", 0.2654, 0.25, 0.7201], ["O", "4c", 0.3258, 0.25, 0.0694], ["O", "4c", 0.4893, 0.25, 0.8508]], "relaxed_in": "r²SCAN", "starting_structure": "a calculated one from the Materials Project"}, "values": {"host_band_gap_eV": 4.54, "stable_charges": [1, 0, -1], "transition_levels": [{"charges": "+1/0", "above_valence_band_eV": 4.0, "below_conduction_band_eV": 0.54, "kind": "electron localised at the defect"}, {"charges": "0/-1", "above_valence_band_eV": null, "below_conduction_band_eV": null}], "formation_energy_with_fermi_level_at_valence_band_top_eV": {"+1": -3.31, "0": 0.68, "-1": 4.83}, "formation_energy_with_fermi_level_in_mid_gap_eV": -1.04, "growth_for_these_energies": {"favours_the_defect": "most", "chemical_potentials_from_elements_at_0_K_eV": {"Nb": -1.14, "Ti": -2.37}, "in_equilibrium_with": ["solid Ba₄Ti₁₃O₃₀ from the Materials Project", "solid Ba₃Ti₂NbO₉ from Alexandria"]}, "unpaired_electrons": {"+1": 0, "0": 1, "-1": 0}, "capture_of_a_carrier": {"charge_before": 0, "captures": "hole", "zero_phonon_line_eV": 3.99, "relaxation_energy_eV": 0.79, "mean_phonon_energy_meV": 83, "huang_rhys_factor": 9.5, "classical_barrier_to_nonradiative_capture_eV": 3.24, "emission_peak_if_radiative_eV": 3.2, "emission_width_at_300_K_eV": 0.63}}, "ground_state": {"method": "r²SCAN", "program": "our DFT code", "energy_above_hull_meV_per_atom": 1, "magnetic_order": "none"}, "notes_on_the_results": {"notes": ["Charges from +1 to −1 were calculated, in a supercell of 96 atoms whose images lie 10.3 Å apart. There, at one mean-value k-point, away from Γ, VASP relaxed ten defect structures with PBEsol, and then, with r²SCAN, the best at each charge that the defect held. A relaxation stops, often at its first step in the second functional, once it is predicted to gain under 4 meV more in the first or 8 meV in the second, and that gain is counted. One that runs out of steps may have up to 50 meV left. The size correction (after Kumagai and Oba) uses a static permittivity of 15 to 25 by axis. Of two sites it is on the one that is lowest at a charge of +1, by 0.14 eV in PBEsol. Its other charges were started only there, and on another site its levels may differ.", "Aligned by the mean electrostatic potential, HSE06's valence-band top lies 0.69 eV below r²SCAN's, and its conduction-band bottom 0.57 eV above r²SCAN's, whose gap is 3.28 eV with the supercell's settings. Unless it is said below, a deep level stays put while those edges move, so its depth changes by that edge's shift.", "The formation energies and levels are from single points in our DFT code with r²SCAN, at the same k-point, on the structures that VASP relaxed: the perfect cell's and the defect's at charges of +1, 0 and −1, and also as the trapped electron distorts it. The elements' energies are our DFT code's too, as the chemical potentials are. The structures, the spins, the orbitals that decide which states count and the relaxation that follows a capture are VASP's. So are r²SCAN's own gap and band edges above, and the energy by which the perfect crystal traps a carrier, which therefore compares only roughly with the energies here.", "At the level (+1/0) the electron is localised on a single Nb (one with 6 O neighbours). Its energy is taken from the orbital that it fills, in the distorted cell with that orbital empty, since r²SCAN would spread it out, and moves with the conduction-band bottom from r²SCAN to HSE06. The level (0/−1) isn't settled, since if the localised electron comes out too deep, it comes out too near the conduction band. The crossing (+1/−1) doesn't depend on that, and lies 4.07 eV above the valence-band top.", "At a charge of +1, it has 6 O at 1.84 to 2.24 Å, where Ti had 6 O at 1.74 to 2.35 Å. At a charge of −1, it has 6 O at 1.86 to 2.22 Å, where Ti had 6 O at 1.74 to 2.35 Å. At a charge of 0 the defect has the localised electron. 60% of its orbital is on one Nb, with 8% on one Ti nearby. The Nb's 6 bonds to O, of 1.84 to 2.24 Å, lengthen by between 0.01 and 0.09 Å.", "These energies put the crystal 1 meV per atom above its competing phases of other formulas, which is within the functional's error, so it is taken as level with them, which narrows the chemical potentials' range or fixes them.", "At a charge of 0 the defect can capture a hole from the valence-band top, which frees 3.99 eV. The atoms then move, by 1.8 amu^½ Å in mass-weighted distance, and give 0.79 eV to phonons, so the emission peaks at 3.20 eV. Of that relaxation, 0.30 eV is the correction for the cell's size, mostly for the ions' polarisation beyond it. The motion and its forces are only those within the cell. By the forces that set off that motion, the phonons' mean energy is 83 meV, and so the Huang–Rhys factor is 9.5. That makes the band 0.61 eV wide at half its height in the cold, and 0.63 eV at 300 K. The two states' parabolas cross 3.2 eV up, which is the classical barrier to capture without light. Any error in HSE06's gap passes into these energies. Stiff modes rule the phonons' mean energy, so the Huang–Rhys factor is a lower bound. The hole is taken from its band's edge, though by this method it first traps itself in this crystal, by 0.64 eV, which would lower the zero-phonon line by as much. In our tests in GaN, this method's emission peaks were 0.15 to 0.9 eV too low.", "By this method an electron also traps itself in the perfect crystal, by perhaps 0.26 eV, so no more than the rest of its depth binds it to the defect.", "These numbers aren't settled, and are only for information. Counted from the valence-band top, the runs put the level (0/−1) at 4.15 eV.", "O₂ is taken as no richer than at 1000 K and 1 bar, and all else is at 0 K. With the Fermi level less than 3.31 eV above the valence-band top its energy is below zero, so it would form until it had pushed the Fermi level back.", "The charge 0 is stable by only 0.08 eV, which is within this method's error, so it may not be stable at all. Only the nearest neighbours are listed, so longer bonds may be left out. In such a compound of Ti, HSE06's gap may be too wide as well as too narrow, and the levels' depths err with it. The edges' error also passes into the formation energies of charged states, and of those with a shallow or localised carrier."]}, "run_times": {"this_property": ["Our DFT code, r²SCAN single point, 6 runs: from 22 s (32 atoms, 24 k-points) to 3.2 min (96 atoms, 1 k-point, spin-polarised) on 4 vCPUs, summing to 8.1 min.", "Our DFT code, HSE06 single point with band energies (32 atoms, 12 k-points, bands at 1 k-point): 1.8 min on 16 vCPUs (AMD EPYC).", "Our DFT code, r²SCAN single point with band energies (32 atoms, 48 k-points, bands at 4 k-points): 11 s on 16 vCPUs (AMD EPYC).", "Our DFT code, r²SCAN single point with band energies (32 atoms, 48 k-points, bands at 13 k-points): 2.0 min on 4 vCPUs (Intel Xeon).", "Our DFT code, r²SCAN DFPT Γ-point phonons, permittivity and Born charges with their ground state (32 atoms, 24 k-points, further k-points of its own for the field's response): 1.7 min on 16 vCPUs (AMD EPYC).", "pydefect, finite-size charge corrections, 17 runs: 2 to 5 s each on 4 vCPUs (AMD EPYC), summing to 48 s.", "Its runs, timed or not, include those on the perfect crystal, and any on an element, but not those behind its hull of competing phases."]}}